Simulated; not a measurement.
{"formula": "BaNiC2", "space_group": "Amm2", "property": "Pockels effect", "method": {"name": "r²SCAN perturbation theory for χ⁽²⁾, the Raman tensors, the Born charges and the vibrations at Γ, in a clamped cell at 0 K and at low optical frequency", "program": "The DFT code, with our own scripts for combining those by Veithen, Gonze and Ghosez's formula", "known_error": "The error of these figures isn't known, since our tests against measurement counted no such run."}, "notes": ["The remaining notes are on the crystal's structure and ground state.", "In an intermetallic compound, boride, carbide or silicide of a transition metal, the gap in r²SCAN can be too wide as well as too narrow."], "caution": "Some of these results are doubtful; see the notes after them.", "values": {"largest_r_pm_per_V": null, "largest_n3r_pm_per_V": null, "largest_n3r_over_the_permittivity_along_the_field_pm_per_V": null}, "structure": {"cell": {"a": 4.395, "b": 4.628, "c": 6.192}, "sites": [["Ba", "2a", 0, 0, 0], ["Ni", "2b", 0.5, 0, 0.3761], ["C", "4e", 0.5, 0.1431, 0.6822]], "relaxed_in": "r²SCAN", "starting_structure": "a calculated one from the Alexandria database"}, "ground_state": {"method": "r²SCAN", "program": "dft", "energy_above_hull_meV_per_atom": 51, "magnetic_order": "none"}, "notes_on_the_results": {"notes": ["This run failed a check, so its figures are only in these notes, as calculated, and aren't given as values. In r²SCAN the least direct gap is only 0.50 eV, under our limit of 0.7 eV, below which a response of third order depends strongly on the gap, and may not be converged.", "The electrons' response keeps r²SCAN's own gap, which is about 0.4 eV on its k-mesh, though a mesh can miss the band edges. The cell is clamped, as above its acoustic resonances, so the part that a piezoelectric strain adds is left out.", "r in pm/V, with its electrons' and its ions' parts in brackets, and x, y and z along a, b and c: r₂₃ = −7.17 (−6.21, −0.97), r₁₃ = +4.99 (+3.58, +1.41), r₄₂ = −4.83 (−5.05, +0.23), r₅₁ = +2.69 (+2.17, +0.52), r₃₃ = −0.10 (−0.20, +0.10), and symmetry gives the rest.", "The largest coefficient for any polarisation of the light and direction of the field is 7.17 pm/V, for light polarised along b and a field along c. The clamped permittivity along that field is 19.5.", "Of that coefficient, taken as positive, the electrons give +6.21 pm/V and the ions +0.97. The ions' largest parts come from the vibrations at 423 cm⁻¹ (+0.59 pm/V, with its kinetic energy 77% on C and 22% on Ni) and 129 cm⁻¹ (+0.50 pm/V, with 51% on Ni, 37% on Ba and 12% on C).", "The electrons' refractive index n at low frequency is 2.929 for light polarised along a, 3.395 along b and 3.763 along c. A field E changes the refractive index n by −n³rE/2.", "The product n³r reaches 287 pm/V, for light polarised at θ = 62° from z and φ = 90° from x, and a field at θ = 36° from z and φ = 90° from x. There n is 3.468 and r is 6.89 pm/V, of which the electrons give +6.41 pm/V and the ions +0.48. The ions' largest parts come from the vibrations at 423 cm⁻¹ (+0.39 pm/V, with its kinetic energy 77% on C and 22% on Ni) and 129 cm⁻¹ (+0.29 pm/V, with 51% on Ni, 37% on Ba and 12% on C).", "The ratio of n³r to the clamped permittivity along the field reaches 16.0 pm/V, for light polarised at θ = 53° from z and φ = 90° from x, and a field at θ = 54° from z and φ = 90° from x. There n is 3.516, the clamped permittivity is 17.5, and r is 6.46 pm/V, of which the electrons give +6.29 pm/V and the ions +0.16. The ions' largest parts come from the vibrations at 133 cm⁻¹ (−0.46 pm/V, with its kinetic energy 49% on Ni, 37% on Ba and 14% on C) and 531 cm⁻¹ (+0.27 pm/V, with 100% on C).", "The remaining notes are on the crystal's structure and ground state.", "Another structure of this formula, one from our own calculations in space group P4/nmm, lies 22 meV per atom below the crystal."]}, "run_times": {"this_property": ["r²SCAN DFPT Raman tensors and χ⁽²⁾ with their ground state (4 atoms, 6×6×6 k-mesh, 3,584-point k-mesh for the density and further k-points of its own for the field's response): 3.0 min on 16 vCPUs (AMD EPYC).", "r²SCAN DFPT Γ-point phonons, permittivity and Born charges with their ground state (4 atoms, 576 k-points, 2,352-point k-mesh for the density and further k-points of its own for the field's response): 40 s on 16 vCPUs (AMD EPYC).", "Together these used 58 vCPU-minutes."]}}